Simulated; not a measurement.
{"material": "amorphous SiO₂/largely crystalline HfO₂ with an oxide layer of 50% Eu and 50% La", "family": "dipole layers between amorphous silica and largely crystalline hafnia", "design": {"dopant": "La", "codopant": "Eu", "share": 50}, "added_cations_1e14_per_cm2": {"Eu": 3.63, "La": 3.63}, "method": "Learned potentials made this structure. NEP89 quenched the two films, and PET-MAD relaxed them, and then, with every mass set to 25 u, melted the middle of the stack at 5000 K, held it at 3200 K for 4.5 ps, cooled it to 1400 K in 9 ps and then to 100 K, and relaxed it. r²SCAN in VASP at 420 eV (PAW, Γ point, dipole correction) then relaxed it for up to 12 steps, towards 0.12 eV/Å. Atoms tagged 0 stayed where the potentials put them, and those tagged 2 moved as one body. A threshold shift is the vacuum step of a blank, which is the same stack with a layer of HfO₂, less this stack's. The learned potential is poor for open 4f shells, so it melted Y in place of Eu, and only the DFT relaxation tells the two apart. There Eu is trivalent, with its 4f electrons held in the core, so their levels are left out of the gap. Our DFT code has no PAW file of Eu, Gd or Yb with 4f in the core, so VASP calculated these cells. The undoped ones are our DFT code's.", "check_against_measurements": "This method missed its check: for six elements, differences between mean shifts were 0.32 V off, where 0.25 was allowed and predicting no change gives 0.44. That supports a large change's direction, and not its size. The other quantities are unchecked. No measured shift was compared for Eu.", "limits": "There is no silicon channel, gate metal or fixed charge, and the layer was put at the interface by hand. The potentials have no explicit long-range electrostatics. PET-MAD's energies favour large dipoles more than r²SCAN's do, so it probably exaggerates differences between layers. The slab's free faces can set its gap. The melt's height is fixed by an assumed volume for each oxide, which the added thickness mostly repeats.", "note": "This is one small glass. Its step scatters from glass to glass by 0.6 to 1.2 V, depending on the layer, so only the mean of many is a prediction. A state's shares are of its weight inside VASP's PAW spheres, and another division would give other shares.", "zero_of_the_shifts": "The blank only adds HfO₂ to HfO₂, which should shift nothing, yet its vacuum step lies 0.26 ± 0.05 V from that of the stack with no layer, for an unknown cause. So the zero of these shifts is unsure by about that much, and those from the blank were mostly more negative than the measured ones.", "threshold_shift_of_all_cells_V": {"mean": -0.536, "standard_error": 0.068, "cells": 127, "mean_from_the_stack_with_no_layer": -0.275}, "r2SCAN": {"vacuum_step_hafnia_less_silica_eV": -1.034, "slab_gap_eV": 3.685, "highest_filled_state_shares": {"O": 0.95, "Si": 0.0, "Hf": 0.05, "Eu": 0.0, "La": 0.0}, "lowest_empty_state_shares": {"O": 0.11, "Si": 0.0, "Hf": 0.22, "Eu": 0.19, "La": 0.47}, "threshold_shift_V": 0.286, "largest_force_left_eV_per_angstrom": 0.324, "dopants": {"Eu": {"effective_coordination_number": 4.88, "oxygen_bond_angstrom": 2.301, "share_of_its_oxygens_on_Si": 0.53, "share_of_its_oxygens_on_Hf": 0.53}, "La": {"effective_coordination_number": 4.7, "oxygen_bond_angstrom": 2.405, "share_of_its_oxygens_on_Si": 0.33, "share_of_its_oxygens_on_Hf": 0.57}}, "Si_O_Si_bridges": 41, "oxygens_on_one_Si": 14, "O_O_bonds": 0}, "structure_from_the_learned_potentials": {"cell_angstrom": [10.5, 10.5, 29.0], "elements": "O Si Si O Si Si O O O O O O O O Si Si O Si O O Si O Si O O O O O O O O O Si Si Si Si O Si O O O O O O O O O Si Si Si O O Si O Si Si Si O O Si O Si O O O O O O O O Si O O O O Hf O Hf Hf O O Hf O O Hf O O O O O O O O O Hf O O O O Hf Hf O Hf Hf Hf O O Hf O Hf O O Hf Hf Hf O Hf O Hf Hf O Hf O O O O O O O O O O O O Hf O O Hf O O Hf Hf O O O Eu La O O O O O O Eu O La O Eu La La O O O Eu", "tags": "00111101010010011110101010000111100000111001111110000100010111100000100121211221211121122222111212121221122221222221121211111112212111122221121211111111111111111111", "positions_angstrom": [[3.792, 8.636, 7.477], [7.759, 6.128, 5.744], [9.873, 1.249, 9.314], [8.675, 0.717, 15.48], [10.49, 8.749, 8.777], [0.377, 7.805, 11.538], [2.529, 9.743, 5.547], [4.213, 4.968, 9.695], [0.84, 8.974, 7.351], [9.552, 7.404, 8.74], [9.82, 1.981, 7.879], [0.315, 0.647, 5.859], [0.905, 8.383, 10.094], [5.934, 2.507, 5.453], [5.158, 8.145, 8.218], [8.311, 9.522, 12.506], [6.186, 10.401, 16.794], [3.121, 1.397, 8.829], [4.436, 2.529, 11.286], [5.305, 6.587, 7.835], [10.288, 7.864, 16.657], [7.894, 6.068, 7.355], [3.526, 3.729, 10.528], [7.062, 10.428, 5.407], [6.47, 3.037, 9.415], [6.581, 5.103, 5.295], [7.075, 1.338, 7.605], [5.059, 8.904, 5.17], [7.426, 7.683, 5.334], [5.186, 8.538, 9.788], [4.857, 10.268, 11.911], [6.369, 0.43, 9.935], [7.822, 3.544, 10.144], [0.003, 4.905, 5.882], [1.467, 10.311, 6.632], [2.9, 5.617, 5.676], [6.392, 8.9, 7.475], [5.436, 4.038, 5.761], [2.773, 4.391, 11.804], [8.4, 0.606, 12.43], [8.785, 2.208, 10.185], [0.161, 3.307, 5.729], [8.515, 2.015, 5.556], [7.455, 3.998, 11.652], [10.297, 6.271, 11.66], [0.569, 1.361, 10.362], [2.757, 2.91, 9.342], [10.254, 0.362, 15.27], [6.094, 1.566, 8.826], [7.073, 1.446, 5.987], [10.377, 5.223, 7.481], [4.625, 1.343, 8.185], [3.629, 8.592, 5.841], [8.632, 4.834, 9.491], [6.535, 8.962, 5.836], [9.963, 1.967, 6.259], [4.356, 5.309, 8.1], [2.789, 1.099, 12.789], [9.2, 5.596, 5.161], [3.795, 0.998, 11.569], [3.192, 0.471, 10.153], [5.885, 9.644, 10.775], [9.626, 10.13, 9.023], [1.372, 5.433, 5.208], [4.016, 4.548, 5.089], [2.956, 5.472, 7.302], [5.168, 4.098, 7.376], [2.117, 0.875, 7.706], [3.745, 10.247, 18.148], [3.246, 7.139, 5.269], [9.157, 5.873, 8.334], [1.613, 7.683, 12.605], [4.325, 7.432, 23.911], [3.823, 10.389, 15.571], [0.828, 10.246, 23.866], [6.77, 10.296, 18.887], [4.216, 8.759, 20.352], [0.827, 3.626, 22.376], [4.328, 8.878, 22.389], [5.854, 8.386, 18.38], [6.08, 5.041, 21.894], [2.491, 4.796, 19.761], [0.34, 0.903, 19.188], [3.103, 7.577, 17.698], [4.327, 3.625, 22.378], [0.724, 1.453, 15.954], [3.381, 7.766, 15.177], [6.079, 10.291, 21.904], [0.826, 4.991, 23.851], [7.825, 10.245, 23.865], [7.829, 4.992, 23.851], [2.578, 5.04, 21.895], [7.935, 3.512, 20.207], [7.116, 4.562, 14.747], [4.466, 8.789, 16.687], [7.825, 2.188, 23.907], [10.029, 3.27, 17.627], [7.825, 7.432, 23.909], [7.109, 8.919, 11.531], [6.076, 6.287, 23.481], [7.7, 9.174, 15.92], [4.325, 2.186, 23.909], [0.827, 8.879, 22.391], [1.333, 3.214, 16.68], [9.682, 9.702, 19.485], [2.578, 2.511, 22.093], [9.577, 7.765, 22.099], [7.827, 8.878, 22.39], [9.576, 10.291, 21.909], [6.18, 3.627, 19.325], [6.076, 7.764, 22.098], [2.576, 10.292, 21.906], [9.576, 6.286, 23.481], [9.575, 1.044, 23.49], [2.577, 6.287, 23.481], [7.762, 8.897, 20.224], [9.672, 2.57, 19.466], [0.827, 2.188, 23.905], [5.664, 7.245, 19.966], [6.076, 1.04, 23.488], [6.969, 3.728, 17.472], [2.422, 7.85, 19.595], [4.617, 5.34, 15.943], [5.676, 1.646, 18.695], [8.347, 0.96, 19.523], [8.405, 9.677, 17.814], [0.141, 8.295, 18.172], [9.576, 2.512, 22.095], [4.331, 10.244, 23.863], [3.906, 6.314, 19.896], [4.328, 4.991, 23.851], [6.298, 5.666, 18.902], [2.165, 4.817, 17.742], [0.983, 3.367, 20.192], [2.711, 6.173, 16.252], [9.578, 5.04, 21.893], [6.075, 2.512, 22.094], [7.826, 3.627, 22.376], [2.578, 7.766, 22.099], [4.233, 3.59, 20.163], [4.492, 1.25, 16.935], [2.577, 1.042, 23.488], [1.297, 6.333, 19.905], [0.827, 7.432, 23.91], [5.44, 2.343, 15.424], [7.585, 2.651, 15.821], [2.393, 9.572, 13.897], [1.04, 9.172, 20.317], [6.126, 7.904, 15.831], [0.301, 0.319, 13.752], [9.676, 8.782, 11.992], [10.091, 3.943, 13.18], [10.414, 9.29, 15.764], [10.153, 1.811, 12.249], [8.717, 7.369, 16.413], [2.582, 0.959, 19.8], [2.128, 4.418, 15.052], [6.692, 5.899, 16.684], [4.719, 3.987, 14.185], [8.406, 5.486, 12.917], [8.001, 8.906, 13.971], [2.866, 2.286, 17.529], [0.766, 6.784, 15.944], [1.315, 5.315, 13.015]]}, "structure_after_r2SCAN": {"cell_angstrom": [10.5, 10.5, 29.0], "elements": "O Si Si O Si Si O O O O O O O O Si Si O Si O O Si O Si O O O O O O O O O Si Si Si Si O Si O O O O O O O O O Si Si Si O O Si O Si Si Si O O Si O Si O O O O O O O O Si O O O O Hf O Hf Hf O O Hf O O Hf O O O O O O O O O Hf O O O O Hf Hf O Hf Hf Hf O O Hf O Hf O O Hf Hf Hf O Hf O Hf Hf O Hf O O O O O O O O O O O O Hf O O Hf O O Hf Hf O O O Eu La O O O O O O Eu O La O Eu La La O O O Eu", "tags": "00111101010010011110101010000111100000111001111110000100010111100000100121211221211121122222111212121221122221222221121211111112212111122221121211111111111111111111", "positions_angstrom": [[3.792, 8.636, 7.477], [7.759, 6.128, 5.744], [9.884, 1.247, 9.32], [9.254, 0.043, 15.515], [10.516, 8.724, 8.772], [0.504, 7.788, 11.446], [2.529, 9.743, 5.547], [4.254, 4.963, 9.691], [0.84, 8.974, 7.351], [9.535, 7.406, 8.745], [9.82, 1.981, 7.879], [0.315, 0.647, 5.859], [1.049, 8.249, 9.958], [5.934, 2.507, 5.453], [5.158, 8.145, 8.218], [8.558, 9.5, 12.458], [6.748, 9.652, 16.599], [3.122, 1.387, 8.817], [4.537, 2.443, 11.223], [5.305, 6.587, 7.835], [10.776, 7.108, 16.263], [7.894, 6.068, 7.355], [3.617, 3.707, 10.522], [7.062, 10.428, 5.407], [6.49, 3.054, 9.388], [6.581, 5.103, 5.295], [7.075, 1.338, 7.605], [5.059, 8.904, 5.17], [7.426, 7.683, 5.334], [5.27, 8.521, 9.802], [4.863, 10.219, 11.899], [6.356, 0.465, 9.94], [7.856, 3.517, 10.14], [0.003, 4.905, 5.882], [1.467, 10.311, 6.632], [2.9, 5.617, 5.676], [6.392, 8.9, 7.475], [5.436, 4.038, 5.761], [2.969, 4.301, 11.862], [8.652, 0.591, 12.75], [8.78, 2.153, 10.185], [0.161, 3.307, 5.729], [8.515, 2.015, 5.556], [7.431, 3.984, 11.62], [10.356, 6.302, 11.727], [0.648, 1.365, 10.285], [2.8, 2.898, 9.363], [10.784, -0.32, 15.139], [6.096, 1.59, 8.816], [7.073, 1.446, 5.987], [10.377, 5.223, 7.481], [4.625, 1.343, 8.185], [3.629, 8.592, 5.841], [8.668, 4.81, 9.483], [6.535, 8.962, 5.836], [9.963, 1.967, 6.259], [4.356, 5.309, 8.1], [2.8, 1.116, 12.716], [9.2, 5.596, 5.161], [3.818, 0.952, 11.504], [3.208, 0.413, 10.112], [5.96, 9.654, 10.766], [9.675, 10.12, 9.039], [1.372, 5.433, 5.208], [4.016, 4.548, 5.089], [2.956, 5.472, 7.302], [5.168, 4.098, 7.376], [2.117, 0.875, 7.706], [4.361, 9.465, 17.858], [3.246, 7.139, 5.269], [9.157, 5.873, 8.334], [1.778, 7.646, 12.457], [5.096, 6.538, 23.579], [4.45, 9.738, 15.339], [1.598, 9.353, 23.534], [7.404, 9.457, 18.702], [5.098, 7.912, 20.024], [1.598, 2.733, 22.044], [5.098, 7.984, 22.057], [6.554, 7.396, 17.934], [6.85, 4.148, 21.563], [3.266, 3.96, 19.454], [0.962, -0.025, 18.837], [3.708, 6.838, 17.453], [5.097, 2.732, 22.046], [1.44, 0.673, 15.722], [3.725, 7.169, 14.925], [6.85, 9.398, 21.573], [1.597, 4.098, 23.519], [8.595, 9.352, 23.534], [8.6, 4.099, 23.519], [3.348, 4.147, 21.563], [8.66, 2.594, 19.872], [7.465, 4.015, 14.508], [4.993, 8.06, 16.36], [8.595, 1.294, 23.575], [10.756, 2.471, 17.473], [8.595, 6.539, 23.578], [7.229, 9.084, 11.555], [6.846, 5.394, 23.149], [8.18, 8.49, 15.708], [5.095, 1.292, 23.577], [1.598, 7.986, 22.06], [1.979, 2.468, 16.476], [10.349, 8.767, 19.151], [3.348, 1.618, 21.762], [10.348, 6.872, 21.768], [8.597, 7.986, 22.058], [10.346, 9.398, 21.578], [6.89, 2.727, 19.01], [6.846, 6.871, 21.766], [3.347, 9.399, 21.575], [10.347, 5.393, 23.149], [10.346, 0.151, 23.158], [3.347, 5.394, 23.149], [8.407, 7.908, 19.914], [10.389, 1.66, 19.226], [1.597, 1.295, 23.574], [6.529, 6.392, 19.622], [6.847, 0.147, 23.156], [7.313, 2.726, 17.055], [3.271, 7.004, 19.408], [5.026, 4.765, 15.7], [6.289, 0.73, 18.572], [8.994, 0.013, 19.319], [8.981, 8.802, 17.561], [0.582, 7.336, 17.818], [10.346, 1.619, 21.764], [5.101, 9.35, 23.531], [4.716, 5.454, 19.54], [5.098, 4.098, 23.52], [7.122, 4.754, 18.663], [2.767, 4.098, 17.485], [1.746, 2.455, 19.888], [3.189, 5.497, 16.038], [10.348, 4.147, 21.562], [6.845, 1.619, 21.763], [8.596, 2.734, 22.045], [3.348, 6.873, 21.767], [4.98, 2.75, 19.86], [5.169, 0.554, 16.728], [3.347, 0.149, 23.157], [2.108, 5.504, 19.663], [1.597, 6.539, 23.578], [5.758, 1.616, 15.005], [7.943, 1.913, 15.132], [2.907, 9.234, 13.742], [1.766, 8.274, 19.958], [6.608, 7.232, 15.377], [0.659, -0.293, 13.564], [9.85, 8.92, 11.648], [10.34, 3.756, 13.138], [11.025, 8.588, 15.525], [10.718, 1.588, 12.368], [9.222, 6.643, 15.877], [3.2, 0.143, 19.487], [2.609, 3.72, 14.871], [7.123, 5.194, 16.444], [4.933, 3.379, 13.875], [8.539, 5.358, 12.947], [8.423, 8.532, 13.741], [3.536, 1.565, 17.346], [1.223, 6.026, 15.474], [1.462, 5.273, 13.126]]}, "run_times": ["melt and quench of 2 cells with the learned potential PET-MAD, 64 runs (164 atoms): 2,066 to 4,894 s each on 4 vCPUs (AMD EPYC, Intel Xeon).", "r²SCAN relaxation in VASP, 127 runs (164 atoms): 2,316 to 6,812 s each on 16 vCPUs (AMD EPYC, Intel Xeon).", "HSE06 single point in VASP, 4 runs (164 atoms): 1,960 to 2,099 s each on 16 vCPUs (AMD EPYC)."]}